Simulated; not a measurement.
{"formula": "RbTlSnS3", "space_group": "Cmcm", "property": "refractive index and optical absorption", "method": {"name": "r²SCAN+rVV10 by independent particles, moved to HSE06's gap, without excitons, local fields, phonons or spin–orbit coupling", "program": "dft", "known_error": "In our tests on 54 crystals with direct gaps over 1.2 eV, it missed the refractive index measured below the gap by 3% on average, while Abbe numbers were about a quarter too high, and absorption near the edge was often only half the measured."}, "notes": ["If p, d or f levels of Tl form a band edge, spin–orbit coupling mixes them, which can brighten a weak or forbidden transition, though not one that parity forbids.", "The onsets share the error of HSE06's gap. In our tests on 150 semiconductors to which it gave 1 to 4 eV, HSE06 missed the measured gap by 0.3 eV on average, and was up to about 1 eV too narrow in ionic ones.", "Coordinates of k are in the reciprocal axes of the conventional cell.", "The remaining notes are on the crystal's structure and ground state.", "The gap in r²SCAN+rVV10 is typically 20 to 30% too narrow, by our tests."], "structure": {"cell": {"a": 3.916, "b": 23.091, "c": 7.584}, "sites": [["Rb", "4c", 0, 0.168, 0.25], ["Tl", "4c", 0, 0.9964, 0.25], ["Sn", "4c", 0, 0.3567, 0.25], ["S", "4c", 0, 0.7891, 0.25], ["S", "8f", 0, 0.4151, 0.502]], "relaxed_in": "r²SCAN+rVV10", "starting_structure": "a calculated one, made by putting other elements into a structure from the Materials Project or the Crystallography Open Database and relaxing it with the learned potential PET-OMat"}, "values": {"refractive_index_at_long_wavelengths": 2.37, "electronic_permittivity": 5.61, "refractive_index_at_589_nm": 2.59, "refractive_index_at_589_nm_by_polarisation": {"along a": 2.56, "along b": 2.62, "along c": 2.58}, "birefringence_at_long_wavelengths": 0.052, "birefringence_at_589_nm": 0.058, "abbe_number": null, "onset_of_direct_absorption_at_1_per_μm_eV": 2.48, "onset_above_band_gap_eV": 0.41, "onset_of_direct_absorption_at_10_per_μm_eV": 2.61, "direct_absorption_at_589_nm_per_μm": 0, "efficiency_of_an_ideal_solar_cell_0.5_μm_thick_by_direct_absorption_percent": 10.7}, "ground_state": {"method": "r²SCAN+rVV10", "program": "dft", "energy_above_hull_meV_per_atom": 21, "magnetic_order": "none"}, "notes_on_the_results": {"notes": ["Every transition is moved up by 0.60 eV, which makes the least direct gap 2.24 eV, as in HSE06. The band gap in HSE06 is 2.07 eV, and without phonons nothing is absorbed between the two.", "The transition across r²SCAN+rVV10's least direct gap, at the zone-boundary point k = (0, 1, 0), is forbidden or nearly so: its Kane energy 2|p|²/m is under 0.01 eV. The first transition at that point whose mean Kane energy is 1 eV or more lies 0.25 eV higher.", "The polarisations' onsets lie close together: their spread, from where one reaches 1 per μm to where all do, is 0.01 eV.", "Up to 9 eV, the mean ε₂, smoothed by 0.1 eV, has peaks of 2.7 at 3.2 eV, 9.1 at 5.3 eV, 9.0 at 5.9 eV and 7.0 at 7.2 eV.", "The mean index rises by 0.4234 from 656 to 486 nm, for an Abbe number of 3.8, which doesn't count, since the crystal absorbs at or near those wavelengths.", "Sunlight (AM1.5G) offers 13.1 mA/cm² above the band gap of 2.07 eV, of which a film 500 nm thick on a mirror, with no reflection at its front, absorbs 6.7 by direct transitions. With only the radiative loss of a perfect absorber with that gap, a film's efficiency would be 10.7%.", "The remaining notes are on the crystal's structure and ground state.", "The crystal's relaxation began in space group C2/m with 12 atoms in the primitive cell, and ended within 0.03 Å of the higher symmetry of space group Cmcm."]}, "run_times": {"this_property": ["HSE06 single point with band energies (12 atoms, 36 k-points, bands at 5 k-points): 22 s on 16 vCPUs (Intel Xeon).", "r²SCAN+rVV10 single point with independent-particle optics (12 atoms, 60 k-points, 30-point k-mesh for the optics, 115 bands, k·p interpolation between the k-points): 84 s on 4 vCPUs (Intel Xeon).", "r²SCAN+rVV10 single point with independent-particle optics (12 atoms, 60 k-points, 1 k-point for the optics, 23 empty bands): 48 s on 4 vCPUs (Intel Xeon).", "Together these used 15 vCPU-minutes."]}}